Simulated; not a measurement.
{"title": "Infrared bands before and after a step. Inhibitor's displacement, on α-cristobalite SiO₂(101) with 4.9 single silanols per nm²: first SiMe₃(NMe₂) binds at O–H and loses NMe₂ as HNMe₂; and in this step AlMe₂(OiPr) monomer displaces the grafted silyl group, which leaves with Me", "sort": "inhibitor's displacement", "process": "Steps of this sort occur in area-selective deposition. These molecules and this surface are one of many combinations that were calculated for comparison, and need not be a working process.", "equation": "O–SiMe₃* + AlMe₂(OiPr) → O–AlMe(OiPr)* + SiMe₄", "notation": "A star marks what is bound to the surface. The atoms before a grafted atom count the surface's hydrogens that its ligands have taken, and it may be bonded to more. Me is methyl, NMe₂ is dimethylamido and OiPr is isopropoxo. AlMe₂(OiPr) arrives as a monomer.", "surface": "α-cristobalite SiO₂(101) with 4.9 single silanols per nm², carrying the product of O–H* + SiMe₃(NMe₂) → O–SiMe₃* + HNMe₂. Its Si atom is bonded to one O of the face's own", "molecules": ["SiMe₃(NMe₂), (dimethylamino)trimethylsilane (DMATMS)", "AlMe₂(OiPr), isopropoxodimethylaluminium (DMAI)"], "series": [{"series": "on α-cristobalite SiO₂(101) with 4.9 single silanols per nm²: first SiMe₃(NMe₂) binds at O–H and loses NMe₂ as HNMe₂; and in this step a precursor of Al displaces the grafted silyl group, which leaves with Me", "what_changes": "the rest of the precursor", "here": "AlMe₂(OiPr) monomer"}], "method": {"structures": "The slab was cut from the bulk crystal, with two sheets of tetrahedra. Its lowest layers are held at the bulk's places, and their cut bonds are capped with H. Its top was annealed with the learned potential PET-MAD-S 1.6, and r²SCAN+rVV10 then chose among several forms. The cell has r²SCAN+rVV10's own lattice constants. A learned potential (or in a few steps a rule) proposed the step's product, and r²SCAN+rVV10 in our DFT code relaxed it and the surface before the step. Lower forms may exist. The periodic cell is 12.86 by 12.86 Å at 99°, with about 10 Å of vacuum along z. For this record each method relaxed all but the 40 held atoms again, in that same cell, by our quasi-Newton optimiser on VASP's forces, to 0.015 eV/Å unless a doubt says otherwise.", "dft": "Plane-wave PAW DFT in VASP 6.6.1, with a cutoff of 520 eV, the Γ point alone, Gaussian smearing of 0.01 eV, a dipole correction, and no spin unless a note says so. A value is r²SCAN+rVV10's unless it names another method.", "vibrations": "Each method's force constants are from central differences of its forces, at ±0.03 Å, or ±0.015 Å for an H on C, N, O, F or another H. Only the atoms whose positions are listed move: the added and the reacting groups, some other groups whose bond to H the step stretches, shortens or turns, and some of the atoms that hold them. The others are held in place, and atoms that a translation of the slab relates share their constants.", "bands": "A band gathers nearby modes with one assignment, and gives their summed intensity and their mean wavenumber, weighted by the intensities of r²SCAN+rVV10's modes. Another method's modes, and those with every moving H replaced by D, are matched by overlap, and left out where that is poor. Modes under 300 cm⁻¹ aren't given, nor the slab's own, nor most that are dark because like groups move out of phase. A band's coupling is the kinetic energy that the held neighbours would have as free masses, as a share of its own. It's stated from 4%, where the band is less sure, and the band is left out from 8%, or from 30% for a ligand's own motion. Some that are given still lie among the slab's own phonons, and would mix with them.", "assignments": "Our code makes the assignments, by each bond's share of the potential energy and the bends' kinetic energies. Shares are rough for bends, and for bonds in a ring or a bridge, so a name with a share under half is unsure too. “On” lists a group's bonded neighbours, and a dash says nothing of a bond's order. Symmetric and antisymmetric compare a bridge's bonds to like atoms, and otherwise the like bonds of the atom that is named first. A skeletal bend changes the directions of the named atom's bonds to heavy atoms. Its share is scaled down above 1100 cm⁻¹, where such motion is mostly recoil. A group is called hydrogen-bonded if its H points towards a C, N, O or F within 2.2 Å, and weakly so within 2.6 Å. Those limits are 2.3 and 2.9 Å for a heavier chalcogen or halogen, and 1.8 and 2.05 Å for a hydride. A force constant is the Cartesian one between the bond's two atoms, along the bond, and not a valence one.", "intensities": "An intensity is the usual double-harmonic one, per mole of cells, for only the named directions of the field. The normal one is from the slope of the whole cell's dipole, so it includes the slab's screening, and is that for a field in the vacuum. That slope is found from the forces in fields of ±0.1 V/Å in PBEsol, and otherwise from the displacements. The in-plane one sums both directions, from PBEsol's Born charges by perturbation theory, with no dipole correction. These are rough on so few k-points, and what their sum misses zero by is taken off the slab's own heavy atoms. ", "anharmonicity": "“With anharmonicity” is an estimate for stretches of H, which takes each bond as a Morse oscillator whose exponent is from DFT's forces at ±0.06 Å, with one exponent for all of a carbon's H. It's rough for hydrogen-bonded groups."}, "known_errors": ["Against 27 measured bands of groups on oxides and nitrides, mostly as powders or films, r²SCAN+rVV10's wavenumbers (with anharmonicity for stretches of H, and otherwise harmonic) are a median 1.5% off, or 27 cm⁻¹, with 11 too high. 25 are within 6%, and the worst is 9% off. Of 24 differences of 20 cm⁻¹ or more between like bands, 19 have the right sign, and their median error is 60%. 2 more measured bands couldn't be matched with a calculated one. 1 hadn't finished, and couldn't turn the verdict. That missed our marks, which were a median of 2.5%, nine in ten within 6%, four signs in five, and differences to 50%.", "Intensities weren't checked on surfaces. In 21 measured bands of 8 small gases, r²SCAN+rVV10's are a median 18% off, and lie between 0.7 and 1.6 times the measured ones, which are themselves unsure by 10 to 20%.", "On 10 structures, letting one more shell of atoms move moved the bands above 1200 cm⁻¹ by a median of under 0.1% (at most 0.9%), and moved or split the lower ones by a median 0.7% (at most 7.4%). The former's intensities of over 10 km/mol changed by a median of under 1% (at most 87%).", "On 10 structures, a cutoff of 800 eV with finer grids (or on a metal a finer k-mesh and semicore shells) moved the bands above 1200 cm⁻¹ by a median 0.4% (at most 0.9%), and moved or split the lower ones by a median 0.2% (at most 2.1%). The former's intensities of over 10 km/mol changed by a median 3% (at most 25%).", "Wavenumbers are unscaled, and are for this one structure at rest, with its periodic images moving in phase. Overtones, Fermi resonances, line widths, temperature, other conformers and sites, and coupling to groups that are held are all left out."], "before_the_step": {"moving_atoms": "Si₅C₃H₁₂O₄", "modes_given": "36 of 72", "bands": [{"assignment": "O–H stretch of OH on Si", "at": "O105", "modes": 1, "harmonic_per_cm": {"r²SCAN+rVV10": 3783, "rev-vdW-DF2": 3653, "PBEsol": 3652}, "with_anharmonicity_per_cm": 3595, "harmonic_with_D_per_cm": 2755, "bond_Å": {"r²SCAN+rVV10": 0.963, "rev-vdW-DF2": 0.974, "PBEsol": 0.975}, "force_constant_eV_per_Å2": 48.9}, {"assignment": "O–H stretch of weakly hydrogen-bonded OH on Si", "at": "O104", "modes": 1, "harmonic_per_cm": {"r²SCAN+rVV10": 3760, "rev-vdW-DF2": 3618, "PBEsol": 3601}, "with_anharmonicity_per_cm": 3565, "harmonic_with_D_per_cm": 2739, "normal_intensity_km_per_mol": {"r²SCAN+rVV10": 1.7, "rev-vdW-DF2": 1.2, "PBEsol": 0.6}, "bond_Å": {"r²SCAN+rVV10": 0.964, "rev-vdW-DF2": 0.976, "PBEsol": 0.978}, "force_constant_eV_per_Å2": 48.9, "hydrogen_bond": "2.42 Å from H to O"}, {"assignment": "O–H stretch of weakly hydrogen-bonded OH on Si", "at": "O100", "modes": 1, "harmonic_per_cm": {"r²SCAN+rVV10": 3695, "rev-vdW-DF2": 3535, "PBEsol": 3491}, "with_anharmonicity_per_cm": 3497, "harmonic_with_D_per_cm": 2691, "bond_Å": {"r²SCAN+rVV10": 0.968, "rev-vdW-DF2": 0.981, "PBEsol": 0.985}, "force_constant_eV_per_Å2": 47.1, "hydrogen_bond": "2.30 Å from H to O"}, {"assignment": "antisymmetric C–H stretch of CH₃ on Si", "at": "C113 C117 C121", "modes": 6, "harmonic_per_cm": {"r²SCAN+rVV10": 3094, "rev-vdW-DF2": 3010, "PBEsol": 3036}, "range_per_cm": [3089, 3098], "by_field_per_cm": {"normal": 3097, "in_plane": 3091}, "with_anharmonicity_per_cm": 2968, "harmonic_with_D_per_cm": 2288, "normal_intensity_km_per_mol": {"r²SCAN+rVV10": 17, "rev-vdW-DF2": 14, "PBEsol": 7.8}, "in_plane_intensity_km_per_mol": {"PBEsol": 15}, "bond_Å": {"r²SCAN+rVV10": 1.095, "rev-vdW-DF2": 1.103, "PBEsol": 1.104}, "force_constant_eV_per_Å2": 30.0}, {"assignment": "symmetric C–H stretch of CH₃ on Si", "at": "C113 C117 C121", "modes": 3, "harmonic_per_cm": {"r²SCAN+rVV10": 3008, "rev-vdW-DF2": 2931, "PBEsol": 2945}, "with_anharmonicity_per_cm": 2882, "harmonic_with_D_per_cm": 2162, "normal_intensity_km_per_mol": {"r²SCAN+rVV10": 2.1, "rev-vdW-DF2": 2.5, "PBEsol": 1.6}, "in_plane_intensity_km_per_mol": {"PBEsol": 7.0}, "bond_Å": {"r²SCAN+rVV10": 1.095, "rev-vdW-DF2": 1.103, "PBEsol": 1.104}, "force_constant_eV_per_Å2": 30.0}, {"assignment": "antisymmetric deformation of CH₃ on Si", "at": "C113 C117 C121", "modes": 6, "harmonic_per_cm": {"r²SCAN+rVV10": 1456, "rev-vdW-DF2": 1414, "PBEsol": 1389}, "range_per_cm": [1434, 1465], "by_field_per_cm": {"normal": 1460, "in_plane": 1449}, "harmonic_with_D_per_cm": 1049, "normal_intensity_km_per_mol": {"r²SCAN+rVV10": 9.3, "rev-vdW-DF2": 9.0, "PBEsol": 11}, "in_plane_intensity_km_per_mol": {"PBEsol": 6.5}}, {"assignment": "umbrella of CH₃ on Si", "at": "C113 C117 C121", "modes": 3, "harmonic_per_cm": {"r²SCAN+rVV10": 1272, "rev-vdW-DF2": 1243, "PBEsol": 1216}, "range_per_cm": [1268, 1279], "harmonic_with_D_per_cm": 1013, "in_plane_intensity_km_per_mol": {"PBEsol": 100}}, {"assignment": "antisymmetric Si–O stretch of O on two Si", "at": "O98", "modes": 1, "harmonic_per_cm": {"r²SCAN+rVV10": 1085, "rev-vdW-DF2": 1042, "PBEsol": 1056}, "harmonic_with_D_per_cm": 1085, "bond_Å": {"r²SCAN+rVV10": 1.626, "rev-vdW-DF2": 1.64, "PBEsol": 1.637}, "force_constant_eV_per_Å2": 25.6}, {"assignment": "bend of OH on Si", "at": "O100", "share_percent": 49, "mixed_with": "Si–O stretch of OH on Si (30%); motion of the slab's own bonds (20%)", "modes": 1, "harmonic_per_cm": {"r²SCAN+rVV10": 981, "rev-vdW-DF2": 974, "PBEsol": 988}, "normal_intensity_km_per_mol": {"r²SCAN+rVV10": 0.2, "rev-vdW-DF2": 4.6, "PBEsol": 5.0}}, {"assignment": "Si–O stretch of OH on Si", "at": "O104 O105", "share_percent": 51, "mixed_with": "bend of OH on Si (25%); motion of the slab's own bonds (22%)", "modes": 2, "harmonic_per_cm": {"r²SCAN+rVV10": 970, "rev-vdW-DF2": 947, "PBEsol": 952}, "range_per_cm": [952, 978], "bond_Å": {"r²SCAN+rVV10": 1.625, "rev-vdW-DF2": 1.639, "PBEsol": 1.635}, "force_constant_eV_per_Å2": 27.1}, {"assignment": "Si–O stretch of OH on Si", "at": "O100", "share_percent": 50, "mixed_with": "bend of OH on Si (27%); motion of the slab's own bonds (17%)", "modes": 2, "harmonic_per_cm": {"r²SCAN+rVV10": 907, "rev-vdW-DF2": 883, "PBEsol": 891}, "range_per_cm": [897, 912], "by_field_per_cm": {"normal": 909, "in_plane": 903}, "harmonic_with_D_per_cm": 883, "bond_Å": {"r²SCAN+rVV10": 1.63, "rev-vdW-DF2": 1.644, "PBEsol": 1.64}, "force_constant_eV_per_Å2": 26.3}, {"assignment": "bend of OH on Si", "at": "O104 O105", "share_percent": 37, "mixed_with": "Si–O stretch of OH on Si (36%)", "modes": 1, "harmonic_per_cm": {"r²SCAN+rVV10": 889, "rev-vdW-DF2": 867, "PBEsol": 874}, "normal_intensity_km_per_mol": {"r²SCAN+rVV10": 0.0, "rev-vdW-DF2": 2.3, "PBEsol": 9.0}}, {"assignment": "rock of CH₃ on Si", "at": "C113 C117 C121", "share_percent": 69, "modes": 3, "harmonic_per_cm": {"r²SCAN+rVV10": 857, "rev-vdW-DF2": 840, "PBEsol": 831}, "range_per_cm": [852, 875], "by_field_per_cm": {"normal": 874, "in_plane": 856}, "harmonic_with_D_per_cm": 753}, {"assignment": "rock of CH₃ on Si", "at": "C113 C117 C121", "share_percent": 58, "mixed_with": "antisymmetric Si–C stretch of CH₃ on Si (27%)", "modes": 2, "harmonic_per_cm": {"r²SCAN+rVV10": 763, "rev-vdW-DF2": 748, "PBEsol": 740}, "range_per_cm": [758, 767], "harmonic_with_D_per_cm": 622, "normal_intensity_km_per_mol": {"r²SCAN+rVV10": 0.1, "rev-vdW-DF2": 0.2, "PBEsol": 0.1}}, {"assignment": "rock of CH₃ on Si", "at": "C113 C117 C121", "share_percent": 69, "mixed_with": "antisymmetric Si–C stretch of CH₃ on Si (22%)", "modes": 2, "harmonic_per_cm": {"r²SCAN+rVV10": 686, "rev-vdW-DF2": 672, "PBEsol": 661}, "range_per_cm": [665, 694], "harmonic_with_D_per_cm": 537, "normal_intensity_km_per_mol": {"r²SCAN+rVV10": 0.5, "rev-vdW-DF2": 0.5, "PBEsol": 0.0}}, {"assignment": "symmetric Si–C stretch of CH₃ on Si", "at": "C113 C117 C121", "share_percent": 72, "mixed_with": "symmetric Si–O stretch of O on two Si (16%)", "coupling_percent": 10, "modes": 1, "harmonic_per_cm": {"r²SCAN+rVV10": 600, "rev-vdW-DF2": 579, "PBEsol": 586}, "harmonic_with_D_per_cm": 545, "bond_Å": {"r²SCAN+rVV10": 1.86, "rev-vdW-DF2": 1.871, "PBEsol": 1.864}, "force_constant_eV_per_Å2": 15.3}], "strongest_left_out_for_their_coupling": ["torsion of OH on Si", "Si–C stretch of CH₃ on Si", "skeletal bend at Si on three C and O"], "agreement": "rev-vdW-DF2's wavenumbers lie a mean 2.7% below r²SCAN+rVV10's, and it agrees on the order of 25 of 25 pairs of bands 20 to 200 cm⁻¹ apart. PBEsol's wavenumbers lie a mean 2.8% below r²SCAN+rVV10's, and it agrees on the order of 25 of 25 pairs of bands 20 to 200 cm⁻¹ apart.", "positions_Å": "Si74 1.16 10.62 11.11; Si76 -2.47 13.78 11.14; Si81 5.05 12.25 11.53; Si82 1.31 15.45 11.51; O98 1.26 11.29 12.57; O100 -2.22 14.45 12.60; H103 -1.30 14.43 12.91; O104 4.90 11.53 12.97; O105 0.97 14.76 12.94; H108 4.86 10.57 12.97; H109 1.53 14.02 13.22; Si112 1.07 10.85 14.17; C113 1.94 12.16 15.15; H114 2.95 12.33 14.76; H115 1.40 13.11 15.16; H116 2.05 11.86 16.20; C117 -0.76 10.81 14.53; H118 -0.95 10.60 15.59; H119 -1.26 10.04 13.94; H120 -1.23 11.77 14.29; C121 1.83 9.18 14.43; H122 1.31 8.40 13.87; H123 1.79 8.90 15.49; H124 2.88 9.15 14.13"}, "after_the_step": {"moving_atoms": "AlSi₄C₄H₁₃O₅", "modes_given": "40 of 81", "bands": [{"assignment": "O–H stretch of weakly hydrogen-bonded OH on Si", "at": "O100", "modes": 1, "harmonic_per_cm": {"r²SCAN+rVV10": 3648, "rev-vdW-DF2": 3480, "PBEsol": 3429}, "with_anharmonicity_per_cm": 3444, "harmonic_with_D_per_cm": 2658, "bond_Å": {"r²SCAN+rVV10": 0.971, "rev-vdW-DF2": 0.984, "PBEsol": 0.988}, "force_constant_eV_per_Å2": 46.0, "hydrogen_bond": "2.25 Å from H to O"}, {"assignment": "O–H stretch of weakly hydrogen-bonded OH on Al and Si", "at": "O104", "modes": 1, "harmonic_per_cm": {"r²SCAN+rVV10": 3614, "rev-vdW-DF2": 3440, "PBEsol": 3425}, "with_anharmonicity_per_cm": 3415, "harmonic_with_D_per_cm": 2631, "normal_intensity_km_per_mol": {"r²SCAN+rVV10": 0.0, "rev-vdW-DF2": 0.4, "PBEsol": 0.3}, "bond_Å": {"r²SCAN+rVV10": 0.974, "rev-vdW-DF2": 0.987, "PBEsol": 0.989}, "force_constant_eV_per_Å2": 44.7, "hydrogen_bond": "2.40 Å from H to O"}, {"assignment": "antisymmetric C–H stretch of CH₃ on C", "at": "C134 C136", "modes": 4, "harmonic_per_cm": {"r²SCAN+rVV10": 3098, "rev-vdW-DF2": 3013, "PBEsol": 3033}, "range_per_cm": [3092, 3102], "with_anharmonicity_per_cm": 2971, "harmonic_with_D_per_cm": 2295, "normal_intensity_km_per_mol": {"r²SCAN+rVV10": 23, "rev-vdW-DF2": 22, "PBEsol": 18}, "in_plane_intensity_km_per_mol": {"PBEsol": 47}, "bond_Å": {"r²SCAN+rVV10": 1.093, "rev-vdW-DF2": 1.102, "PBEsol": 1.103}, "force_constant_eV_per_Å2": 29.8}, {"assignment": "antisymmetric C–H stretch of CH₃ on Al", "at": "C130", "modes": 2, "harmonic_per_cm": {"r²SCAN+rVV10": 3077, "rev-vdW-DF2": 2997, "PBEsol": 3026}, "range_per_cm": [3073, 3082], "by_field_per_cm": {"normal": 3074, "in_plane": 3079}, "with_anharmonicity_per_cm": 2949, "harmonic_with_D_per_cm": 2274, "normal_intensity_km_per_mol": {"r²SCAN+rVV10": 6.6, "rev-vdW-DF2": 5.1, "PBEsol": 2.9}, "in_plane_intensity_km_per_mol": {"PBEsol": 12}, "bond_Å": {"r²SCAN+rVV10": 1.096, "rev-vdW-DF2": 1.104, "PBEsol": 1.105}, "force_constant_eV_per_Å2": 29.7}, {"assignment": "symmetric C–H stretch of CH₃ on C", "at": "C134 C136", "modes": 2, "harmonic_per_cm": {"r²SCAN+rVV10": 3014, "rev-vdW-DF2": 2937, "PBEsol": 2948}, "range_per_cm": [3012, 3017], "with_anharmonicity_per_cm": 2887, "harmonic_with_D_per_cm": 2165, "normal_intensity_km_per_mol": {"r²SCAN+rVV10": 8.5, "rev-vdW-DF2": 6.8, "PBEsol": 5.0}, "in_plane_intensity_km_per_mol": {"PBEsol": 22}, "bond_Å": {"r²SCAN+rVV10": 1.093, "rev-vdW-DF2": 1.102, "PBEsol": 1.103}, "force_constant_eV_per_Å2": 29.8}, {"assignment": "symmetric C–H stretch of CH₃ on Al", "at": "C130", "modes": 1, "harmonic_per_cm": {"r²SCAN+rVV10": 3000, "rev-vdW-DF2": 2926, "PBEsol": 2943}, "with_anharmonicity_per_cm": 2872, "harmonic_with_D_per_cm": 2156, "normal_intensity_km_per_mol": {"r²SCAN+rVV10": 2.2, "rev-vdW-DF2": 2.5, "PBEsol": 1.6}, "in_plane_intensity_km_per_mol": {"PBEsol": 0.9}, "bond_Å": {"r²SCAN+rVV10": 1.096, "rev-vdW-DF2": 1.104, "PBEsol": 1.105}, "force_constant_eV_per_Å2": 29.7}, {"assignment": "C–H stretch of CH on two C and O", "at": "C135", "modes": 1, "harmonic_per_cm": {"r²SCAN+rVV10": 2944, "rev-vdW-DF2": 2868, "PBEsol": 2887}, "with_anharmonicity_per_cm": 2801, "harmonic_with_D_per_cm": 2165, "normal_intensity_km_per_mol": {"r²SCAN+rVV10": 0.5, "rev-vdW-DF2": 0.5, "PBEsol": 4.2}, "in_plane_intensity_km_per_mol": {"PBEsol": 13}, "bond_Å": {"r²SCAN+rVV10": 1.102, "rev-vdW-DF2": 1.111, "PBEsol": 1.112}, "force_constant_eV_per_Å2": 27.1}, {"assignment": "O–H stretch of hydrogen-bonded OH on Si", "at": "O105", "modes": 1, "harmonic_per_cm": {"r²SCAN+rVV10": 2879, "rev-vdW-DF2": 2753, "PBEsol": 2570}, "with_anharmonicity_per_cm": 2530, "harmonic_with_D_per_cm": 2110, "bond_Å": {"r²SCAN+rVV10": 1.009, "rev-vdW-DF2": 1.023, "PBEsol": 1.037}, "force_constant_eV_per_Å2": 30.0, "hydrogen_bond": "1.59 Å from H to O"}, {"assignment": "antisymmetric deformation of CH₃ on C", "at": "C134 C136", "modes": 4, "harmonic_per_cm": {"r²SCAN+rVV10": 1482, "rev-vdW-DF2": 1438, "PBEsol": 1416}, "range_per_cm": [1466, 1493], "harmonic_with_D_per_cm": 1064, "normal_intensity_km_per_mol": {"r²SCAN+rVV10": 2.3, "rev-vdW-DF2": 2.5, "PBEsol": 4.1}, "in_plane_intensity_km_per_mol": {"PBEsol": 8.8}}, {"assignment": "antisymmetric deformation of CH₃ on Al", "at": "C130", "modes": 2, "harmonic_per_cm": {"r²SCAN+rVV10": 1445, "rev-vdW-DF2": 1405, "PBEsol": 1380}, "harmonic_with_D_per_cm": 1043, "normal_intensity_km_per_mol": {"r²SCAN+rVV10": 0.3, "rev-vdW-DF2": 0.2, "PBEsol": 0.3}, "in_plane_intensity_km_per_mol": {"PBEsol": 1.8}}, {"assignment": "umbrella of CH₃ on C", "at": "C134 C136", "modes": 2, "harmonic_per_cm": {"r²SCAN+rVV10": 1391, "rev-vdW-DF2": 1355, "PBEsol": 1334}, "range_per_cm": [1383, 1400], "by_field_per_cm": {"normal": 1386, "in_plane": 1392}, "normal_intensity_km_per_mol": {"r²SCAN+rVV10": 15, "rev-vdW-DF2": 11, "PBEsol": 16}, "in_plane_intensity_km_per_mol": {"PBEsol": 38}}, {"assignment": "bend of CH on two C and O", "at": "C135", "share_percent": 62, "mixed_with": "umbrella of CH₃ on C (17%)", "modes": 2, "harmonic_per_cm": {"r²SCAN+rVV10": 1372, "rev-vdW-DF2": 1331, "PBEsol": 1312}, "range_per_cm": [1350, 1378], "by_field_per_cm": {"normal": 1369, "in_plane": 1374}, "normal_intensity_km_per_mol": {"r²SCAN+rVV10": 7.2, "rev-vdW-DF2": 9.1, "PBEsol": 7.0}, "in_plane_intensity_km_per_mol": {"PBEsol": 10}}, {"assignment": "umbrella of CH₃ on Al", "at": "C130", "modes": 1, "harmonic_per_cm": {"r²SCAN+rVV10": 1224, "rev-vdW-DF2": 1199, "PBEsol": 1171}, "harmonic_with_D_per_cm": 964, "normal_intensity_km_per_mol": {"r²SCAN+rVV10": 18, "rev-vdW-DF2": 14, "PBEsol": 19}, "in_plane_intensity_km_per_mol": {"PBEsol": 19}}, {"assignment": "rock of CH₃ on C", "at": "C134 C136", "share_percent": 61, "modes": 1, "harmonic_per_cm": {"r²SCAN+rVV10": 1194, "rev-vdW-DF2": 1160, "PBEsol": 1151}, "harmonic_with_D_per_cm": 1023}, {"assignment": "bend of OH on Si", "at": "O105", "share_percent": 40, "mixed_with": "C–C stretch of CH₃ on C (24%); rock of CH₃ on C (18%)", "modes": 2, "harmonic_per_cm": {"r²SCAN+rVV10": 1155, "rev-vdW-DF2": 1132, "PBEsol": 1146}, "range_per_cm": [1148, 1156], "harmonic_with_D_per_cm": 880}, {"assignment": "rock of CH₃ on C", "at": "C134 C136", "share_percent": 49, "mixed_with": "C–O stretch of O on Al and C (19%)", "modes": 1, "harmonic_per_cm": {"r²SCAN+rVV10": 1141, "rev-vdW-DF2": 1107, "PBEsol": 1113}}, {"assignment": "bend of OH on Al and Si", "at": "O104", "share_percent": 58, "modes": 1, "harmonic_per_cm": {"r²SCAN+rVV10": 1129, "rev-vdW-DF2": 1119, "PBEsol": 1106}}, {"assignment": "Si–O stretch of O on Al and Si", "at": "O98", "share_percent": 40, "mixed_with": "bend of OH on Al and Si (22%)", "modes": 1, "harmonic_per_cm": {"r²SCAN+rVV10": 1107, "rev-vdW-DF2": 1075, "PBEsol": 1086}, "bond_Å": {"r²SCAN+rVV10": 1.587, "rev-vdW-DF2": 1.599, "PBEsol": 1.595}, "force_constant_eV_per_Å2": 32.2}, {"assignment": "torsion of OH on Si", "at": "O105", "share_percent": 29, "mixed_with": "C–O stretch of O on Al and C (28%); Al–O stretch of O on Al and C (17%)", "modes": 1, "harmonic_per_cm": {"r²SCAN+rVV10": 1044, "rev-vdW-DF2": 1022, "PBEsol": 1063}}, {"assignment": "Si–O stretch of OH on Si", "at": "O105", "share_percent": 53, "mixed_with": "bend of OH on Si (26%); motion of the slab's own bonds (19%)", "modes": 2, "harmonic_per_cm": {"r²SCAN+rVV10": 990, "rev-vdW-DF2": 972, "PBEsol": 989}, "range_per_cm": [989, 994], "bond_Å": {"r²SCAN+rVV10": 1.609, "rev-vdW-DF2": 1.622, "PBEsol": 1.617}, "force_constant_eV_per_Å2": 29.1}, {"assignment": "torsion of OH on Si", "at": "O105", "share_percent": 45, "mixed_with": "C–O stretch of O on Al and C (25%)", "modes": 1, "harmonic_per_cm": {"r²SCAN+rVV10": 956, "rev-vdW-DF2": 935, "PBEsol": 956}, "normal_intensity_km_per_mol": {"r²SCAN+rVV10": 0.1, "rev-vdW-DF2": 1.1, "PBEsol": 1.6}}, {"assignment": "rock of CH₃ on C", "at": "C134 C136", "share_percent": 72, "mixed_with": "C–C stretch of CH₃ on C (17%)", "modes": 2, "harmonic_per_cm": {"r²SCAN+rVV10": 929, "rev-vdW-DF2": 904, "PBEsol": 892}, "range_per_cm": [923, 937], "harmonic_with_D_per_cm": 713, "normal_intensity_km_per_mol": {"r²SCAN+rVV10": 0.2, "rev-vdW-DF2": 0.0, "PBEsol": 0.4}, "in_plane_intensity_km_per_mol": {"PBEsol": 0.9}}, {"assignment": "Si–O stretch of OH on Si", "at": "O100", "share_percent": 77, "mixed_with": "motion of the slab's own bonds (15%)", "modes": 1, "harmonic_per_cm": {"r²SCAN+rVV10": 917, "rev-vdW-DF2": 888, "PBEsol": 900}, "harmonic_with_D_per_cm": 924, "bond_Å": {"r²SCAN+rVV10": 1.627, "rev-vdW-DF2": 1.641, "PBEsol": 1.637}, "force_constant_eV_per_Å2": 26.6}, {"assignment": "C–C stretch of CH₃ on C", "at": "C134 C136", "share_percent": 63, "modes": 1, "harmonic_per_cm": {"r²SCAN+rVV10": 867, "rev-vdW-DF2": 842, "PBEsol": 850}, "normal_intensity_km_per_mol": {"r²SCAN+rVV10": 0.0, "rev-vdW-DF2": 0.2, "PBEsol": 0.2}, "bond_Å": {"r²SCAN+rVV10": 1.518, "rev-vdW-DF2": 1.524, "PBEsol": 1.517}, "force_constant_eV_per_Å2": 18.4}, {"assignment": "Si–O stretch of OH on Al and Si", "at": "O104", "coupling_percent": 5, "modes": 1, "harmonic_per_cm": {"r²SCAN+rVV10": 818, "rev-vdW-DF2": 789, "PBEsol": 798}, "harmonic_with_D_per_cm": 789, "bond_Å": {"r²SCAN+rVV10": 1.689, "rev-vdW-DF2": 1.703, "PBEsol": 1.698}, "force_constant_eV_per_Å2": 17.4}, {"assignment": "skeletal bend at CH on two C and O", "at": "C135", "share_percent": 38, "mixed_with": "skeletal bend at Al on C and three O (28%); rock of CH₃ on C (20%)", "modes": 1, "harmonic_per_cm": {"r²SCAN+rVV10": 439, "rev-vdW-DF2": 423, "PBEsol": 419}, "harmonic_with_D_per_cm": 397}], "strongest_left_out_for_their_coupling": ["rock of CH₃ on Al", "skeletal bend at Al on C and three O", "torsion of OH on Si", "Al–C stretch of CH₃ on Al", "bend of OH on Al and Si", "rock of CH₃ on C"], "agreement": "rev-vdW-DF2's wavenumbers lie a mean 2.8% below r²SCAN+rVV10's, and it agrees on the order of 72 of 72 pairs of bands 20 to 200 cm⁻¹ apart. PBEsol's wavenumbers lie a mean 3.0% below r²SCAN+rVV10's, and it agrees on the order of 72 of 72 pairs of bands 20 to 200 cm⁻¹ apart."}, "difference_spectrum": {"about": "r²SCAN+rVV10's harmonic spectrum of the moving groups alone, after the step less before, for a field along the normal, with Gaussian lines 20 cm⁻¹ wide at half height. These are its largest peaks above 1020 cm⁻¹ that come from the bands given, each as the km/mol of one line of the same height. A band that only shifts makes a loss beside a gain, though one of the two can be too low or too weak to be listed. Gases aren't included. Nor are any groups that were held, whose intensities can change by as much or more, as an adsorbate screens or turns them.", "peaks": [{"per_cm": 3783, "mostly": "O–H stretch of OH on Si"}, {"per_cm": 3695, "mostly": "O–H stretch of weakly hydrogen-bonded OH on Si"}, {"per_cm": 3648, "mostly": "O–H stretch of weakly hydrogen-bonded OH on Si"}, {"per_cm": 3075, "gain": 6.8, "mostly": "antisymmetric C–H stretch of CH₃ on Al"}, {"per_cm": 3012, "gain": 7.2, "mostly": "symmetric C–H stretch of CH₃ on C"}, {"per_cm": 2879, "mostly": "O–H stretch of hydrogen-bonded OH on Si"}, {"per_cm": 1382, "mostly": "umbrella of CH₃ on C"}, {"per_cm": 1274, "mostly": "umbrella of CH₃ on Si"}, {"per_cm": 1223, "mostly": "umbrella of CH₃ on Al"}, {"per_cm": 1129, "mostly": "bend of OH on Al and Si"}, {"per_cm": 1085, "mostly": "antisymmetric Si–O stretch of O on two Si"}, {"per_cm": 1044, "mostly": "torsion of OH on Si"}], "held_groups": "By PBEsol's forces in fields of ±0.1 V/Å, and with each bond as a local mode, the held bonds' stretches' summed normal intensity goes from 21 to 18 km/mol for 4 O–H."}, "run_times": ["r²SCAN+rVV10 relaxation in VASP, after a rough warm-up in PBEsol, 2 runs (124 to 127 atoms): 1,143 to 1,433 s each on 32 vCPUs (AMD EPYC).", "r²SCAN+rVV10 force constants and dipole derivatives by finite differences in VASP, after a rough warm-up in PBEsol, 20 runs (124 to 127 atoms): 1,273 to 7,778 s each on 32 vCPUs (AMD EPYC, Intel Xeon).", "rev-vdW-DF2 relaxation in VASP, after a rough warm-up in PBEsol, 2 runs (124 to 127 atoms): 1,620 to 1,846 s each on 16 vCPUs (AMD EPYC).", "rev-vdW-DF2 force constants and dipole derivatives by finite differences in VASP, after a rough warm-up in PBEsol, 14 runs (124 to 127 atoms): 945 to 6,799 s each on 16 vCPUs (AMD EPYC, Intel Xeon).", "PBEsol relaxation in VASP, after a rough warm-up in PBEsol, 2 runs (124 to 127 atoms): 1,532 to 1,557 s each on 16 vCPUs (AMD EPYC).", "PBEsol force constants and dipole derivatives by finite differences in VASP, after a rough warm-up in PBEsol, 14 runs (124 to 127 atoms): 412 to 4,771 s each on 16 vCPUs (AMD EPYC, Intel Xeon).", "PBEsol Born charges by perturbation theory in VASP, after a rough warm-up in PBEsol, 2 runs (124 to 127 atoms): 2,764 to 3,126 s each on 16 vCPUs (AMD EPYC, Intel Xeon).", "PBEsol forces in two fields along the normal in VASP, after a rough warm-up in PBEsol, 2 runs (124 to 127 atoms): 406 to 458 s each on 16 vCPUs (AMD EPYC)."]}